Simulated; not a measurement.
{"formula": "Pd8In2Bi", "space_group": "C2/m", "property": "Bader charges", "method": {"name": "r²SCAN, with Bader's analysis of the density", "program": "our DFT code", "known_error": "In our tests on over 100 crystals, our DFT code's and VASP's mean charges of an element differed by 0.01 e in the median, and by about 0.3 e at most, in perchlorates, where our DFT code's match a calculation with all the electrons."}, "notes": ["Sites are numbered by element in the order of the structure's list, and are given only where an element's atoms differ by 0.05 e or more.", "A Bader charge is not an oxidation state: in a salt it's usually smaller, and in an alloy it also counts how the atoms share the space.", "Our own script averages the atoms' charges, and gives any maximum of the density on a bond between two like atoms of a non-metal or metalloid to those atoms.", "Electrons between the atoms, as in an electride, count as an atom's unless the density has a maximum there.", "The values leave out spin–orbit coupling."], "structure": {"cell": {"a": 14.455, "b": 4.153, "c": 6.348, "beta": 105.62}, "sites": [["Pd", "4i", 0.0939, 0, 0.4635], ["Pd", "4i", 0.1777, 0, 0.9193], ["Pd", "4i", 0.3479, 0, 0.7882], ["Pd", "4i", 0.4621, 0, 0.2723], ["In", "4i", 0.2842, 0, 0.3415], ["Bi", "2a", 0, 0, 0]], "relaxed_in": "r²SCAN", "starting_structure": "a calculated one from the Alexandria database"}, "values": {"mean_charges_e": {"Pd": -0.27, "In": 0.78, "Bi": 0.61}, "charges_of_unlike_sites_e": {"Pd1": -0.26, "Pd2": -0.28, "Pd3": -0.33, "Pd4": -0.21}, "mean_basin_volumes_Å3": {"Pd": 16.8, "In": 15.0, "Bi": 19.1}}, "ground_state": {"method": "r²SCAN", "program": "our DFT code", "energy_above_hull_meV_per_atom": 52, "magnetic_order": "none"}, "run_times": {"this_property": ["Our DFT code, r²SCAN single point with Bader charges (11 atoms, 540 k-points): 31 s on 16 vCPUs (Intel Xeon)."]}}